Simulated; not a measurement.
{"formula": "HfMnZn11", "space_group": "C2/m", "property": "altermagnetism and spin splitting", "method": {"name": "r²SCAN", "program": "dft", "known_error": "Its classing of a given order agreed with a second analysis for all 137 antiferromagnets in our tests, so it is as sure as the calculated order and structure."}, "notes": ["The values leave out spin–orbit coupling.", "The remaining notes are on the crystal's structure and ground state.", "r²SCAN can give a metal moments that are too large, or that the real one lacks, and can choose the wrong order."], "values": {"is_altermagnet": false, "largest_spin_moment_within_a_sphere_μB": 3.5}, "structure": {"cell": {"a": 5.139, "b": 12.164, "c": 6.56, "beta": 112.29}, "sites": [["Hf", "2a", 0, 0, 0], ["Mn", "2c", 0, 0, 0.5], ["Zn", "2d", 0, 0.5, 0.5], ["Zn", "4e", 0.25, 0.25, 0], ["Zn", "8j", 0.1064, 0.3936, 0.212], ["Zn", "8j", 0.1676, 0.174, 0.3501]], "relaxed_in": "r²SCAN", "starting_structure": "a calculated one from the Alexandria database"}, "ground_state": {"method": "r²SCAN", "program": "dft", "energy_above_hull_meV_per_atom": 31, "magnetic_order": "antiferromagnetic"}, "notes_on_the_results": {"notes": ["In the calculated order, spins are parallel out to 5.14 Å, and opposed in all of the Mn–Mn pairs at 6.56 Å and in all at 6.60 Å. The real crystal's pattern can be another.", "It isn't an altermagnet, since a translation takes one spin's atoms to the other's, which makes the two spins' bands the same at every k-point. None of the orders that were searched is one."]}}